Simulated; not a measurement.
{"formula": "ThO2", "space_group": "Fm-3m", "property": "the elastic constants, and the bulk, shear and Young's moduli", "method": {"name": "small strains, starting from the crystal as relaxed in AM05", "program": "VASP 6.6.1", "run_in": "AM05", "as_run": ["VASP strained the relaxed crystal, in AM05."], "in_general": "The cell is strained slightly along each independent direction, its atoms are relaxed, and the elastic constants are read from the stresses, in the ground state's own method and magnetic order. The moduli are Hill's means for a dense polycrystal at 0 K. They say how a perfect crystal gives at first, and nothing of when it yields or breaks. Our DFT code, VASP or ABINIT gives the forces and stresses, and our own scripts fit the constants to them. Outside our DFT code they also relax the atoms, and they correct VASP's stress for its cutoff."}, "notes": ["VASP strained the relaxed crystal, in AM05."], "structure": {"cell": {"a": 5.566}, "sites": [["Th", "4a", 0, 0, 0], ["O", "8c", 0.25, 0.25, 0.25]], "relaxed_in": "AM05", "starting_structure": "a measured one from the Crystallography Open Database"}, "values": {"bulk_modulus_in_GPa": 198, "shear_modulus_in_GPa": 94, "Young's_modulus_in_GPa": 244}, "notes_on_the_results": {"notes": ["Elastic constants in GPa (atoms relaxed under strains of about 1%): C₁₁ = 367, C₁₂ = 114, C₄₄ = 77.3.", "A polycrystal, by Hill's mean: bulk modulus 198 GPa, shear modulus 94.1 GPa, Young's modulus 244 GPa, Poisson's ratio 0.30."]}, "run_times": {"this_calculation": ["The learned potential PET-OMat, finite-difference Hessian to precondition DFT's relaxation, 2 runs (3 atoms): 8 to 9 s each on 4 vCPUs (Intel Xeon).", "VASP, AM05 relaxation in a fixed cell for the elastic constants, 2 runs (3 atoms, 432 k-points, 2 steps): 28 to 32 s each on 16 vCPUs (AMD EPYC).", "Together these used 17 vCPU-minutes."]}}